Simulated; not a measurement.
{"formula": "B", "space_group": "R-3m", "property": "a calculation that gave no result", "of": {"calculation": "a search for hops in a learned potential", "settings": {"ion": "B", "by": "interstitial", "charge": 0}}, "method": {"name": "a search for hops in a learned potential, for the crystal as relaxed in r²SCAN", "program": "UPET 0.3.1, and the DFT code"}, "notes": ["The remaining notes are on the crystal's structure and ground state.", "The gap in r²SCAN is typically 20 to 30% too narrow, by our tests."], "caution": "The crystal's structure or ground state is in some doubt; see the notes after the results.", "structure": {"cell": {"a": 4.899, "c": 12.514}, "sites": [["B", "18h", 0.1185, 0.8815, 0.3914], ["B", "18h", 0.1371, 0.8629, 0.1424]], "relaxed_in": "r²SCAN", "starting_structure": "a measured one from the Crystallography Open Database"}, "ground_state": {"method": "r²SCAN", "program": "dft", "energy_above_hull_meV_per_atom": 0, "magnetic_order": "none"}, "notes_on_the_results": {"notes": ["No barrier is given for interstitial B in a neutral cell, since the search in the learned potential failed to reach the saddle of a hop that may decide the barrier, and a second search, in PET-OMat, gave no sound path either. So DFT had no sound path to calculate. The search ran in the learned potential PET-MAD, in a supercell of 96 atoms that repeats every 9.8 Å, with the crystal's lattice held. The interstitial and its saddles were then relaxed again in a cell of 288 atoms (10.1 Å), whose energies are given. The potential has no notion of charge. The interstitial can rest in several forms. Form A is at (0.00, 0.00, 0.29), with 6 B at 1.71 to 1.78 Å. Form B, which is 0.57 eV higher, is at (0.29, 0.14, 0.28), with 6 B at 1.67 to 1.84 Å. Energies are counted from the interstitial's lowest form. The interstitial's lowest hops are one from form A to form B, of 1.23 Å, with its saddle at 0.74 eV; one from form B to form B, of 2.89 Å, at 0.87 eV; one from form B to form B, in which 2 atoms move together, by 1.83 and 1.82 Å, at 1.35 eV; one from form B to form B, in which 2 atoms move together, by 2.10 and 1.82 Å, at 1.37 eV; one from form A to form B, in which 2 atoms move together, by 2.76 and 2.10 Å, at 1.38 eV. Of 40 candidate hops, 20 were followed to a saddle, and 10 of those proved to be several hops in a row. As the potential relaxes them, without DFT, the hops that it followed to a saddle cross the crystal in the ab plane at 0.87 eV, which is at best an upper limit. That figure doesn't count as a value. Halfway along, and roughly relaxed by the potential in the smaller cell, one hop whose saddle wasn't reached lies at 1.02 eV. The search broke down there, so that is no result. Its band had its highest image at 40.70 eV when given up, which is no result either. The search was then repeated with PET-OMat as the potential. As the potential relaxes them, without DFT, the hops that it followed to a saddle cross the crystal in the ab plane at 0.93 eV, which is at best an upper limit. That figure doesn't count as a value. Halfway along, and roughly relaxed by the potential in the smaller cell, one hop whose saddle wasn't reached lies at 0.85 eV. The search broke down there, so that is no result. Its band had its highest image at 25.17 eV when given up, which is no result either. Every barrier, place, length and energy here, but the perfect crystal's, comes from structures that the learned potential relaxed and DFT didn't. Fixed settings of the search for hops, unless a run says otherwise: BFGS relaxes the defect's forms to 0.015 eV/Å or for 150 steps, whichever comes first. A band starts with 5 to 9 images between its ends, and has springs of 1 eV/Å² and the improved tangent. FIRE moves it to 0.3 eV/Å or for 25 steps, and then, with its top image climbing and looser limits for the others, to 0.04 eV/Å or for 80 steps. A band that passes a resting place is split there. A top image that hasn't settled is then moved on its own, by BFGS. A hop is given up if its ends relax to other places, if over 0.12 eV/Å is left on its top image, or if an atom jumps over 2.2 Å between images. In a larger cell BFGS relaxes each form and saddle to 0.01 eV/Å or for 110 steps, with a saddle kept from moving along its band. Any band still running 120 minutes into the search is stopped, and so is any relaxation at 180 minutes. Within one search, any second potential only recalculates the energies, with no atom moved, and its figures aren't given here.", "The remaining notes are on the crystal's structure and ground state.", "Learned potentials relaxed some other structures of this formula and put them higher, and DFT didn't calculate them, so one may still be lower."]}, "run_times": {"this_calculation": ["The learned potential PET-MAD, relaxations and nudged elastic bands for an interstitial's hops (97 atoms, at least 20 paths, minima and saddles relaxed again with 289 atoms): 2.0 h on 16 vCPUs (AMD EPYC).", "The learned potential PET-OMat, relaxations and nudged elastic bands for an interstitial's hops (97 atoms, at least 8 paths, minima and saddles relaxed again with 289 atoms): 55 min on 16 vCPUs (AMD EPYC).", "Together these used 47 vCPU-hours."]}}